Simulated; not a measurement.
{"material": "Hf₂Au on 3C-SiC(001)", "family": "contacts to silicon carbide", "design": {"semiconductor": "3C-SiC", "face": "(001)", "contact": "Hf2Au"}, "name": "Hf₂Au on 3C-SiC(001)", "semiconductor": "3C-SiC", "semiconductor_face": "(001)", "contact": "Hf2Au", "contact_structure": "relaxed from COD 1510176", "contact_space_group": "I4/mmm", "spin": "none, so any magnetic order is left out", "terminating_element": null, "segregated_element": null, "method": "Periodic cells of alternating semiconductor and contact, each with two interfaces and its own orientation of the contact, which takes the strain. The learned potential PET-MAD chose each cell's endings and arrangement. Our DFT code then relaxed all but the semiconductor's middle in r²SCAN (PAW, 480 eV). A barrier joins r²SCAN's Fermi level to the bulk's HSE06 band edges through the electrostatic potential in that middle, with spin–orbit coupling in the valence edge. It and the interface energy are means of the cell's two interfaces. The interface energy is against the bulk semiconductor and the strained contact, whose strain energy is the learned potential's, at the chemical potentials given, which are in the middle of any range that is left free, and against the pure element for any added atoms. That with no reservoir has each cell at the potentials that favour it least, of those that the two crystals allow. A relaxation has settled once its forces are under 0.12 eV/Å and the next step promises under 0.03 eV, or once they are under 0.35 eV/Å and two steps have gained under 0.03 eV.", "check_against_measurements": {"summary": "This method failed its comparison with measurements on such contacts. Against 8 published barriers of cleanly laid or reacted contacts on bare 6H-SiC, it was 0.39 eV off (root mean square), and 0.18 eV too high on average. Seven more, on oxygen-covered 3C-SiC, were 0.71 eV too low. Over all 15, the difference between two contacts was 0.51 eV off, which is worse than the 0.41 eV of predicting none, and had the right sign in only 12 of 23 pairs that differ by 0.2 eV or more. Most compounds, and interface energies, are unchecked. The calculated gaps are 0.11 to 0.14 eV under the measured ones in Hara's thesis (Kyoto University). So these values are this method's, and aren't known to be a real contact's.", "properties": {}}, "notes": ["every interface is clean and at 0 K; the search lets the outer 3 to 4 Å of each crystal mix, which for a reactive metal can take up most or all of the contact, as that may be only 11 Å thick", "the search is short and can miss the lowest arrangement, and the barriers have no image lowering or band bending", "the k-mesh is shifted to leave out the zone's centre, so states at a band's very edge aren't sampled; a negative barrier means that the Fermi level lies in the band, and its size is rough", "VASP supplied the band edges' small steps from the k-mesh to the true extrema, and the spin–orbit shift"], "caution": "Some of these results are doubtful; see the notes after them.", "electron_barrier_eV": 0.33, "hole_barrier_eV": 1.89, "hse06_band_gap_eV": 2.22, "interface_energy_J_per_m2": 1.36, "interface_energy_with_no_reservoir_J_per_m2": 1.62, "values_are": "means over the cells", "cells_without_a_result": 0, "barrier_standard_error_eV": 0.16, "barrier_standard_error_is": "from the 0.27 eV by which such a contact's cells usually scatter", "chemical_potentials_against_the_elements_eV": {"Si": -0.36, "C": -0.36, "Hf": -0.35, "Au": -0.69}, "cells": [{"contact_face": "(001)", "contact_strains_percent": [-4.6, -4.6], "area_angstrom2": 37.9, "formula": "C40Au12Hf24Si36", "electron_barrier_eV": 0.15, "hole_barrier_eV": 2.07, "interface_energy_J_per_m2": 1.2, "rough_electron_barriers_at_the_semiconductors_upper_and_lower_faces_from_the_field_in_its_middle_eV": [0.01, 0.29], "k_mesh": [4, 4, 1], "largest_force_eV_per_angstrom": 0.096, "relaxation_settled": true, "thickest_mixed_layer_angstrom": 0.0, "contact_atoms": 36, "contact_atoms_over_3.6_angstrom_from_the_semiconductors": 24, "structure_from_the_learned_potential": {"lattice_angstrom": [[6.157, 0.0, 0.0], [0.0, 6.157, 0.0], [3.089, 1.531, 38.805]], "species": ["Au", "Au", "Au", "Au", "Hf", "Hf", "Hf", "Hf", "C", "C", "C", "C", "Si", "Si", "Si", "Si", "C", "C", "C", "C", "Si", "Si", "Si", "Si", "C", "C", "C", "C", "Si", "Si", "Si", "Si", "C", "C", "C", "C", "Si", "Si", "Si", "Si", "C", "C", "C", "C", "Si", "Si", "Si", "Si", "C", "C", "C", "C", "Si", "Si", "Si", "Si", "C", "C", "C", "C", "Si", "Si", "Si", "Si", "C", "C", "C", "C", "Si", "Si", "Si", "Si", "C", "C", "C", "C", "Si", "Si", "Si", "Si", "C", "C", "C", "C", "Hf", "Hf", "Hf", "Hf", "Au", "Au", "Au", "Au", "Hf", "Hf", "Hf", "Hf", "Hf", "Hf", "Hf", "Hf", "Au", "Au", "Au", "Au", "Hf", "Hf", "Hf", "Hf", "Hf", "Hf", "Hf", "Hf"], "cartesian_positions_angstrom": [[-0.002, 3.047, -12.8], [3.077, 3.047, -12.8], [3.078, 0.031, -12.798], [-0.001, 0.031, -12.798], [1.536, 4.621, -10.802], [4.614, 4.621, -10.802], [-0.0, 1.543, -10.372], [3.078, 1.543, -10.372], [4.617, 2.996, -9.328], [1.538, 2.996, -9.327], [1.538, 0.089, -9.327], [4.617, 0.088, -9.327], [6.156, 6.159, -8.181], [3.078, 6.159, -8.181], [0.0, 3.085, -8.182], [3.079, 3.084, -8.182], [-0.001, 4.622, -7.099], [3.077, 4.622, -7.1], [3.078, 1.543, -7.054], [-0.0, 1.543, -7.056], [4.617, 4.62, -5.991], [1.538, 4.621, -5.992], [4.618, 1.542, -5.983], [1.538, 1.542, -5.982], [1.539, -0.002, -4.902], [1.539, 3.086, -4.903], [4.617, -0.002, -4.903], [4.617, 3.085, -4.903], [3.079, 3.079, -3.81], [3.079, 0.0, -3.81], [6.157, 3.079, -3.81], [6.157, 0.0, -3.81], [3.079, 4.618, -2.721], [3.079, 1.539, -2.721], [6.157, 4.618, -2.721], [6.157, 1.539, -2.721], [4.618, 1.539, -1.633], [4.618, 4.618, -1.633], [1.539, 1.539, -1.633], [1.539, 4.618, -1.633], [4.618, 3.079, -0.544], [4.618, 0.0, -0.544], [1.539, 3.079, -0.544], [1.539, 0.0, -0.544], [0.0, 0.0, 0.544], [0.0, 3.079, 0.544], [3.079, 0.0, 0.544], [3.079, 3.079, 0.544], [0.0, 1.539, 1.633], [0.0, 4.618, 1.633], [3.079, 1.539, 1.633], [3.079, 4.618, 1.633], [1.539, 4.618, 2.721], [1.539, 1.539, 2.721], [4.618, 4.618, 2.721], [4.618, 1.539, 2.721], [1.539, 0.0, 3.81], [1.539, 3.079, 3.81], [4.618, 0.0, 3.81], [4.618, 3.079, 3.81], [3.079, 3.077, 4.895], [3.079, -0.002, 4.896], [6.158, 3.076, 4.895], [6.157, -0.001, 4.895], [3.079, 4.616, 5.992], [6.158, 1.537, 5.992], [3.079, 1.538, 5.99], [6.157, 4.616, 5.99], [4.619, 4.614, 7.072], [1.539, 4.614, 7.071], [1.54, 1.535, 7.072], [4.618, 1.535, 7.071], [1.539, 3.075, 8.161], [4.618, 6.154, 8.161], [4.617, 3.074, 8.161], [1.539, 6.153, 8.161], [3.079, 3.074, 9.257], [3.079, 6.152, 9.257], [6.157, 3.074, 9.257], [6.157, 6.152, 9.257], [3.076, 1.536, 10.456], [3.076, 4.614, 10.456], [6.154, 4.614, 10.456], [6.154, 1.536, 10.455], [4.614, 3.078, 11.582], [4.616, -0.0, 11.582], [1.536, 3.08, 11.582], [1.537, 0.001, 11.582], [0.004, 4.615, 13.715], [3.082, 1.536, 13.715], [3.082, 4.615, 13.715], [0.004, 1.536, 13.715], [4.622, -0.003, 15.706], [4.623, 3.076, 15.704], [1.544, -0.003, 15.706], [1.544, 3.076, 15.704], [3.084, 1.536, 17.845], [3.084, 4.612, 17.845], [0.006, 1.536, 17.845], [0.006, 4.612, 17.845], [1.547, 3.074, 19.866], [1.547, -0.004, 19.859], [4.625, 3.074, 19.866], [4.625, -0.004, 19.859], [3.087, 1.53, 21.883], [3.087, 4.618, 21.883], [0.008, 1.53, 21.883], [0.008, 4.618, 21.883], [1.549, 3.071, 24.008], [1.548, -0.007, 24.044], [4.628, 3.071, 24.008], [4.626, -0.007, 24.044]]}, "structure_relaxed_in_r2scan": {"lattice_angstrom": [[6.157, 0.0, 0.0], [0.0, 6.157, 0.0], [3.086, 1.534, 38.923]], "species": ["Au", "Au", "Au", "Au", "Hf", "Hf", "Hf", "Hf", "C", "C", "C", "C", "Si", "Si", "Si", "Si", "C", "C", "C", "C", "Si", "Si", "Si", "Si", "C", "C", "C", "C", "Si", "Si", "Si", "Si", "C", "C", "C", "C", "Si", "Si", "Si", "Si", "C", "C", "C", "C", "Si", "Si", "Si", "Si", "C", "C", "C", "C", "Si", "Si", "Si", "Si", "C", "C", "C", "C", "Si", "Si", "Si", "Si", "C", "C", "C", "C", "Si", "Si", "Si", "Si", "C", "C", "C", "C", "Si", "Si", "Si", "Si", "C", "C", "C", "C", "Hf", "Hf", "Hf", "Hf", "Au", "Au", "Au", "Au", "Hf", "Hf", "Hf", "Hf", "Hf", "Hf", "Hf", "Hf", "Au", "Au", "Au", "Au", "Hf", "Hf", "Hf", "Hf", "Hf", "Hf", "Hf", "Hf"], "cartesian_positions_angstrom": [[-0.001, 3.039, -12.844], [3.077, 3.039, -12.844], [3.077, 0.04, -12.844], [-0.001, 0.04, -12.844], [1.538, 4.618, -10.819], [4.617, 4.618, -10.819], [-0.001, 1.54, -10.397], [3.078, 1.54, -10.397], [4.617, 2.989, -9.323], [1.539, 2.989, -9.323], [1.539, 0.09, -9.323], [4.617, 0.09, -9.323], [6.157, 6.16, -8.183], [3.078, 6.16, -8.183], [-0.0, 3.077, -8.183], [3.078, 3.077, -8.183], [-0.0, 4.618, -7.1], [3.078, 4.618, -7.1], [3.078, 1.54, -7.051], [-0.0, 1.54, -7.051], [4.618, 4.618, -5.997], [1.539, 4.618, -5.997], [4.618, 1.54, -5.983], [1.539, 1.54, -5.982], [1.539, -0.005, -4.897], [1.539, 3.085, -4.896], [4.618, -0.005, -4.897], [4.618, 3.084, -4.896], [3.079, 3.079, -3.81], [3.079, 0.0, -3.81], [6.157, 3.079, -3.81], [6.157, 0.0, -3.81], [3.079, 4.618, -2.721], [3.079, 1.539, -2.721], [6.157, 4.618, -2.721], [6.157, 1.539, -2.721], [4.618, 1.539, -1.633], [4.618, 4.618, -1.633], [1.539, 1.539, -1.633], [1.539, 4.618, -1.633], [4.618, 3.079, -0.544], [4.618, 0.0, -0.544], [1.539, 3.079, -0.544], [1.539, 0.0, -0.544], [0.0, 0.0, 0.544], [0.0, 3.079, 0.544], [3.079, 0.0, 0.544], [3.079, 3.079, 0.544], [0.0, 1.539, 1.633], [0.0, 4.618, 1.633], [3.079, 1.539, 1.633], [3.079, 4.618, 1.633], [1.539, 4.618, 2.721], [1.539, 1.539, 2.721], [4.618, 4.618, 2.721], [4.618, 1.539, 2.721], [1.539, 0.0, 3.81], [1.539, 3.079, 3.81], [4.618, 0.0, 3.81], [4.618, 3.079, 3.81], [3.079, 3.079, 4.9], [3.079, -0.0, 4.9], [6.157, 3.079, 4.9], [6.157, -0.0, 4.9], [3.079, 4.618, 5.989], [6.158, 1.539, 5.988], [3.079, 1.539, 5.988], [6.158, 4.618, 5.989], [4.618, 4.617, 7.078], [1.54, 4.617, 7.078], [1.54, 1.538, 7.078], [4.618, 1.538, 7.077], [1.54, 3.078, 8.161], [4.618, 6.156, 8.161], [4.618, 3.077, 8.161], [1.54, 6.156, 8.161], [3.079, 3.078, 9.266], [3.079, 6.156, 9.266], [6.158, 3.078, 9.266], [6.157, 6.156, 9.266], [3.079, 1.538, 10.438], [3.079, 4.617, 10.438], [6.158, 4.617, 10.438], [6.158, 1.538, 10.438], [4.619, 3.078, 11.595], [4.616, -0.001, 11.596], [1.54, 3.077, 11.595], [1.538, -0.002, 11.596], [0.003, 4.612, 13.762], [3.082, 1.538, 13.762], [3.082, 4.612, 13.762], [0.003, 1.538, 13.762], [4.622, -0.004, 15.705], [4.622, 3.075, 15.712], [1.543, -0.004, 15.705], [1.543, 3.075, 15.712], [3.083, 1.538, 17.837], [3.083, 4.611, 17.837], [0.005, 1.538, 17.837], [0.005, 4.611, 17.837], [1.545, 3.074, 19.882], [1.545, -0.005, 19.884], [4.624, 3.074, 19.882], [4.624, -0.005, 19.884], [3.084, 1.534, 21.935], [3.085, 4.614, 21.935], [0.006, 1.534, 21.935], [0.006, 4.614, 21.935], [1.546, 3.074, 24.064], [1.546, -0.005, 24.056], [4.624, 3.074, 24.064], [4.624, -0.005, 24.056]]}}, {"contact_face": "(001)", "contact_strains_percent": [6.6, 6.6], "area_angstrom2": 47.4, "formula": "C50Au12Hf24Si45", "electron_barrier_eV": 0.57, "hole_barrier_eV": 1.65, "interface_energy_J_per_m2": 1.4, "k_mesh": [4, 4, 1], "largest_force_eV_per_angstrom": 0.112, "relaxation_settled": true, "thickest_mixed_layer_angstrom": 0.0, "contact_atoms": 36, "contact_atoms_over_3.6_angstrom_from_the_semiconductors": 20, "structure_from_the_learned_potential": {"lattice_angstrom": [[3.079, 6.157, 0.0], [-6.157, 3.079, 0.0], [1.524, -1.553, 36.435]], "species": ["Au", "Au", "Au", "Au", "Hf", "Hf", "Hf", "Hf", "C", "C", "C", "C", "C", "Si", "Si", "Si", "Si", "Si", "C", "C", "C", "C", "C", "Si", "Si", "Si", "Si", "Si", "C", "C", "C", "C", "C", "Si", "Si", "Si", "Si", "Si", "C", "C", "C", "C", "C", "Si", "Si", "Si", "Si", "Si", "C", "C", "C", "C", "C", "Si", "Si", "Si", "Si", "Si", "C", "C", "C", "C", "C", "Si", "Si", "Si", "Si", "Si", "C", "C", "C", "C", "C", "Si", "Si", "Si", "Si", "Si", "C", "C", "C", "C", "C", "Si", "Si", "Si", "Si", "Si", "C", "C", "C", "C", "C", "Si", "Si", "Si", "Si", "Si", "C", "C", "C", "C", "C", "Hf", "Hf", "Hf", "Hf", "Au", "Au", "Au", "Au", "Hf", "Hf", "Hf", "Hf", "Hf", "Hf", "Hf", "Hf", "Au", "Au", "Au", "Au", "Hf", "Hf", "Hf", "Hf", "Hf", "Hf", "Hf", "Hf"], "cartesian_positions_angstrom": [[-4.041, 5.46, -12.707], [0.947, 6.894, -12.692], [-2.525, 8.5, -12.548], [-0.607, 3.832, -12.546], [1.514, 4.621, -10.738], [-0.053, 1.552, -10.46], [-0.678, 7.722, -10.478], [-2.487, 4.607, -10.453], [1.589, 6.226, -9.328], [1.488, 3.016, -9.33], [-1.592, 2.996, -9.32], [-4.567, 3.174, -9.314], [-1.546, 6.158, -9.306], [0.044, 6.151, -8.214], [-6.121, 3.092, -8.19], [-3.13, 6.175, -8.208], [-0.031, 3.074, -8.184], [-3.08, 3.08, -8.132], [-3.076, 7.702, -7.104], [-0.006, 4.623, -7.105], [0.002, 7.679, -7.064], [-3.081, 4.642, -7.062], [0.0, 1.543, -7.053], [1.538, 4.621, -6.001], [-1.539, 7.692, -5.991], [-1.54, 4.629, -5.99], [-1.536, 1.538, -5.98], [-4.62, 4.623, -5.979], [-4.619, 3.077, -4.901], [1.54, 3.088, -4.901], [1.538, 6.152, -4.901], [-1.539, 3.084, -4.902], [-1.54, 6.161, -4.899], [0.0, 6.157, -3.81], [-3.079, 3.079, -3.81], [-3.079, 6.157, -3.81], [0.0, 0.0, -3.81], [0.0, 3.079, -3.81], [-3.079, 1.539, -2.721], [-3.079, 4.618, -2.721], [-3.079, 7.696, -2.721], [0.0, 1.539, -2.721], [0.0, 4.618, -2.721], [1.539, 4.618, -1.633], [-1.539, 1.539, -1.633], [-1.539, 4.618, -1.633], [-1.539, 7.696, -1.633], [-4.618, 4.618, -1.633], [1.539, 6.157, -0.544], [-1.539, 3.079, -0.544], [-1.539, 6.157, -0.544], [-4.618, 3.079, -0.544], [1.539, 3.079, -0.544], [-3.079, 6.157, 0.544], [0.0, 0.0, 0.544], [0.0, 3.079, 0.544], [0.0, 6.157, 0.544], [-3.079, 3.079, 0.544], [-3.079, 7.696, 1.633], [0.0, 1.539, 1.633], [0.0, 4.618, 1.633], [-3.079, 1.539, 1.633], [-3.079, 4.618, 1.633], [-1.539, 4.618, 2.721], [-1.539, 7.696, 2.721], [-4.618, 4.618, 2.721], [1.539, 4.618, 2.721], [-1.539, 1.539, 2.721], [-1.539, 6.157, 3.81], [-4.618, 3.079, 3.81], [1.539, 3.079, 3.81], [1.539, 6.157, 3.81], [-1.539, 3.079, 3.81], [-0.0, 3.076, 4.899], [0.001, 6.155, 4.899], [-3.076, 3.077, 4.9], [-3.078, 6.156, 4.902], [-0.002, -0.001, 4.901], [-0.0, 4.615, 5.988], [-3.071, 1.535, 5.99], [-3.072, 4.614, 5.99], [-3.084, 7.696, 5.991], [-0.008, 1.54, 5.992], [-4.619, 4.611, 7.068], [-1.535, 7.697, 7.07], [1.531, 4.613, 7.08], [-1.53, 4.614, 7.082], [-1.541, 1.536, 7.09], [-4.616, 3.076, 8.141], [1.52, 3.073, 8.152], [-1.515, 6.155, 8.153], [1.537, 6.15, 8.193], [-1.543, 3.076, 8.195], [-3.074, 6.151, 9.219], [-3.069, 9.204, 9.266], [-0.011, 3.023, 9.295], [0.013, 6.195, 9.303], [-3.092, 3.112, 9.284], [0.008, 4.604, 10.394], [-2.986, 7.642, 10.401], [-3.164, 4.669, 10.403], [0.066, 1.483, 10.414], [-0.071, 7.739, 10.418], [1.563, 3.673, 11.543], [-1.554, 5.487, 11.562], [-4.663, 3.001, 11.553], [-1.541, 1.543, 11.824], [2.307, 5.568, 13.631], [-2.363, 3.653, 13.639], [-0.76, 7.122, 13.78], [0.678, 2.143, 13.797], [-1.578, 1.53, 15.368], [-4.653, 3.084, 15.322], [-0.038, 4.622, 15.117], [-3.112, 6.152, 15.106], [-0.848, 6.892, 17.079], [2.267, 5.331, 17.069], [-2.339, 3.902, 17.072], [0.768, 2.345, 17.08], [-3.118, 6.161, 18.867], [-0.033, 4.624, 18.754], [-4.65, 3.084, 18.764], [-1.58, 1.536, 18.654], [-0.751, 6.918, 20.446], [2.237, 5.428, 20.437], [-2.305, 3.81, 20.434], [0.673, 2.317, 20.443], [-3.122, 6.159, 22.146], [-0.034, 4.619, 22.399], [-4.649, 3.08, 22.19], [-1.58, 1.54, 22.409]]}, "structure_relaxed_in_r2scan": {"lattice_angstrom": [[3.079, 6.157, 0.0], [-6.157, 3.079, 0.0], [1.556, -1.534, 36.451]], "species": ["Au", "Au", "Au", "Au", "Hf", "Hf", "Hf", "Hf", "C", "C", "C", "C", "C", "Si", "Si", "Si", "Si", "Si", "C", "C", "C", "C", "C", "Si", "Si", "Si", "Si", "Si", "C", "C", "C", "C", "C", "Si", "Si", "Si", "Si", "Si", "C", "C", "C", "C", "C", "Si", "Si", "Si", "Si", "Si", "C", "C", "C", "C", "C", "Si", "Si", "Si", "Si", "Si", "C", "C", "C", "C", "C", "Si", "Si", "Si", "Si", "Si", "C", "C", "C", "C", "C", "Si", "Si", "Si", "Si", "Si", "C", "C", "C", "C", "C", "Si", "Si", "Si", "Si", "Si", "C", "C", "C", "C", "C", "Si", "Si", "Si", "Si", "Si", "C", "C", "C", "C", "C", "Hf", "Hf", "Hf", "Hf", "Au", "Au", "Au", "Au", "Hf", "Hf", "Hf", "Hf", "Hf", "Hf", "Hf", "Hf", "Au", "Au", "Au", "Au", "Hf", "Hf", "Hf", "Hf", "Hf", "Hf", "Hf", "Hf"], "cartesian_positions_angstrom": [[-4.063, 5.447, -12.69], [0.912, 6.882, -12.688], [-2.578, 8.453, -12.54], [-0.619, 3.831, -12.561], [1.472, 4.622, -10.711], [-0.048, 1.531, -10.436], [-0.759, 7.747, -10.513], [-2.409, 4.568, -10.481], [1.603, 6.219, -9.299], [1.477, 3.017, -9.305], [-1.563, 3.007, -9.292], [-4.59, 3.163, -9.292], [-1.542, 6.152, -9.302], [0.041, 6.15, -8.208], [-6.128, 3.072, -8.158], [-3.126, 6.167, -8.206], [-0.021, 3.088, -8.158], [-3.08, 3.078, -8.132], [-3.076, 7.688, -7.091], [-0.002, 4.629, -7.089], [0.001, 7.681, -7.071], [-3.079, 4.634, -7.069], [0.002, 1.54, -7.054], [1.539, 4.619, -5.993], [-1.537, 7.686, -5.99], [-1.542, 4.629, -5.99], [-1.536, 1.537, -5.983], [-4.619, 4.622, -5.981], [-4.618, 3.074, -4.902], [1.541, 3.084, -4.899], [1.538, 6.153, -4.899], [-1.539, 3.083, -4.902], [-1.539, 6.157, -4.896], [0.0, 6.157, -3.81], [-3.079, 3.079, -3.81], [-3.079, 6.157, -3.81], [0.0, 0.0, -3.81], [0.0, 3.079, -3.81], [-3.079, 1.539, -2.721], [-3.079, 4.618, -2.721], [-3.079, 7.696, -2.721], [0.0, 1.539, -2.721], [0.0, 4.618, -2.721], [1.539, 4.618, -1.633], [-1.539, 1.539, -1.633], [-1.539, 4.618, -1.633], [-1.539, 7.696, -1.633], [-4.618, 4.618, -1.633], [1.539, 6.157, -0.544], [-1.539, 3.079, -0.544], [-1.539, 6.157, -0.544], [-4.618, 3.079, -0.544], [1.539, 3.079, -0.544], [-3.079, 6.157, 0.544], [0.0, 0.0, 0.544], [0.0, 3.079, 0.544], [0.0, 6.157, 0.544], [-3.079, 3.079, 0.544], [-3.079, 7.696, 1.633], [0.0, 1.539, 1.633], [0.0, 4.618, 1.633], [-3.079, 1.539, 1.633], [-3.079, 4.618, 1.633], [-1.539, 4.618, 2.721], [-1.539, 7.696, 2.721], [-4.618, 4.618, 2.721], [1.539, 4.618, 2.721], [-1.539, 1.539, 2.721], [-1.539, 6.157, 3.81], [-4.618, 3.079, 3.81], [1.539, 3.079, 3.81], [1.539, 6.157, 3.81], [-1.539, 3.079, 3.81], [-0.002, 3.078, 4.896], [0.001, 6.157, 4.897], [-3.076, 3.08, 4.899], [-3.079, 6.157, 4.901], [-0.002, -0.002, 4.9], [-0.001, 4.617, 5.984], [-3.074, 1.538, 5.987], [-3.074, 4.618, 5.993], [-3.084, 7.695, 5.993], [-0.007, 1.54, 5.987], [-4.622, 4.616, 7.07], [-1.536, 7.698, 7.071], [1.527, 4.614, 7.08], [-1.529, 4.62, 7.081], [-1.541, 1.539, 7.082], [-4.618, 3.079, 8.142], [1.522, 3.077, 8.159], [-1.524, 6.158, 8.16], [1.528, 6.154, 8.179], [-1.533, 3.08, 8.181], [-3.079, 6.155, 9.221], [-3.088, 9.213, 9.245], [-0.01, 3.031, 9.296], [0.008, 6.2, 9.297], [-3.073, 3.106, 9.251], [0.003, 4.613, 10.391], [-3.001, 7.671, 10.382], [-3.158, 4.646, 10.383], [0.06, 1.474, 10.392], [-0.066, 7.759, 10.392], [1.59, 3.773, 11.58], [-1.588, 5.43, 11.589], [-4.633, 3.043, 11.526], [-1.542, 1.53, 11.802], [2.275, 5.587, 13.642], [-2.326, 3.63, 13.638], [-0.743, 7.098, 13.777], [0.68, 2.142, 13.785], [-1.572, 1.531, 15.334], [-4.646, 3.077, 15.251], [-0.029, 4.615, 15.061], [-3.105, 6.149, 14.999], [-0.883, 6.872, 17.106], [2.284, 5.289, 17.081], [-2.34, 3.937, 17.083], [0.818, 2.354, 17.108], [-3.114, 6.157, 19.0], [-0.019, 4.62, 18.738], [-4.645, 3.074, 18.781], [-1.576, 1.532, 18.542], [-0.704, 6.916, 20.46], [2.219, 5.466, 20.439], [-2.275, 3.774, 20.431], [0.642, 2.314, 20.46], [-3.116, 6.158, 22.21], [-0.026, 4.618, 22.497], [-4.639, 3.074, 22.274], [-1.579, 1.541, 22.542]]}}, {"contact_face": "(001)", "contact_strains_percent": [-4.6, -4.6], "area_angstrom2": 47.4, "formula": "C53Au15Hf29Si51", "electron_barrier_eV": 0.26, "hole_barrier_eV": 1.96, "interface_energy_J_per_m2": 1.47, "k_mesh": [4, 4, 1], "largest_force_eV_per_angstrom": 0.036, "relaxation_settled": true, "thickest_mixed_layer_angstrom": 0.2, "contact_atoms": 44, "contact_atoms_over_3.6_angstrom_from_the_semiconductors": 31, "structure_from_the_learned_potential": {"lattice_angstrom": [[3.079, 6.157, 0.0], [-6.157, 3.079, 0.0], [-2.139, -2.305, 41.113]], "species": ["Au", "Au", "Au", "Au", "Au", "Hf", "Hf", "Hf", "Hf", "Si", "C", "C", "C", "C", "Si", "Si", "Si", "Si", "Si", "C", "C", "C", "C", "C", "Si", "Si", "Si", "Si", "Si", "C", "C", "C", "C", "C", "Si", "Si", "Si", "Si", "Si", "C", "C", "C", "C", "C", "Si", "Si", "Si", "Si", "Si", "C", "C", "C", "C", "C", "Si", "Si", "Si", "Si", "Si", "C", "C", "C", "C", "C", "Si", "Si", "Si", "Si", "Si", "C", "C", "C", "C", "C", "Si", "Si", "Si", "Si", "Si", "C", "C", "C", "C", "C", "Si", "Si", "Si", "Si", "Si", "C", "C", "C", "C", "C", "Si", "Si", "Si", "Si", "Si", "C", "C", "C", "C", "C", "Si", "Si", "Si", "Si", "Si", "C", "C", "C", "Hf", "Hf", "Hf", "C", "Hf", "Hf", "Au", "Au", "Au", "Au", "Au", "Hf", "Hf", "Hf", "Hf", "Hf", "Hf", "Hf", "Hf", "Hf", "Hf", "Au", "Au", "Au", "Au", "Au", "Hf", "Hf", "Hf", "Hf", "Hf", "Hf", "Hf", "Hf", "Hf", "Hf"], "cartesian_positions_angstrom": [[-1.189, 2.205, -12.858], [1.204, 3.957, -12.857], [-5.475, 2.771, -12.835], [-0.673, 6.473, -12.836], [-3.073, 4.622, -12.358], [-3.031, 2.237, -10.701], [-3.117, 7.012, -10.694], [0.711, 1.5, -10.607], [-0.704, 4.665, -10.605], [1.539, 6.163, -10.033], [-1.504, 3.048, -9.314], [1.503, 3.118, -9.316], [-4.521, 3.065, -9.312], [-1.64, 6.17, -9.306], [-6.044, 3.06, -8.205], [-0.114, 6.181, -8.202], [-0.0, 3.084, -8.191], [-3.03, 3.088, -8.154], [-3.131, 6.154, -8.153], [0.005, 1.531, -7.091], [-0.006, 4.633, -7.088], [-3.08, 4.621, -7.081], [-3.073, 1.543, -7.074], [-3.085, 7.699, -7.073], [-1.531, 1.526, -5.993], [1.531, 4.637, -5.992], [-4.624, 4.617, -5.985], [-1.535, 4.624, -5.985], [-1.539, 7.7, -5.983], [-4.617, 3.081, -4.901], [1.538, 3.085, -4.91], [1.539, 6.16, -4.897], [-1.539, 3.076, -4.91], [-1.541, 6.159, -4.901], [0.0, 6.157, -3.81], [-3.079, 3.079, -3.81], [-3.079, 6.157, -3.81], [0.0, 0.0, -3.81], [0.0, 3.079, -3.81], [-3.079, 1.539, -2.721], [-3.079, 4.618, -2.721], [-3.079, 7.696, -2.721], [0.0, 1.539, -2.721], [0.0, 4.618, -2.721], [1.539, 4.618, -1.633], [-1.539, 1.539, -1.633], [-1.539, 4.618, -1.633], [-1.539, 7.696, -1.633], [-4.618, 4.618, -1.633], [1.539, 6.157, -0.544], [-1.539, 3.079, -0.544], [-1.539, 6.157, -0.544], [-4.618, 3.079, -0.544], [1.539, 3.079, -0.544], [-3.079, 6.157, 0.544], [0.0, 0.0, 0.544], [0.0, 3.079, 0.544], [0.0, 6.157, 0.544], [-3.079, 3.079, 0.544], [-3.079, 7.696, 1.633], [0.0, 1.539, 1.633], [0.0, 4.618, 1.633], [-3.079, 1.539, 1.633], [-3.079, 4.618, 1.633], [-1.539, 4.618, 2.721], [-1.539, 7.696, 2.721], [-4.618, 4.618, 2.721], [1.539, 4.618, 2.721], [-1.539, 1.539, 2.721], [-1.539, 6.157, 3.81], [-4.618, 3.079, 3.81], [1.539, 3.079, 3.81], [1.539, 6.157, 3.81], [-1.539, 3.079, 3.81], [0.001, 3.075, 4.897], [-0.0, 6.156, 4.896], [-3.079, 3.079, 4.896], [-3.078, 6.156, 4.899], [0.0, -0.003, 4.899], [-3.076, 1.539, 5.985], [-0.002, 4.614, 5.986], [-3.079, 4.618, 5.993], [0.002, 1.534, 5.992], [-3.079, 7.694, 5.995], [-1.54, 1.539, 7.074], [-1.531, 7.693, 7.075], [1.532, 4.614, 7.077], [-1.537, 4.611, 7.078], [-4.616, 4.612, 7.084], [1.537, 6.16, 8.161], [-1.532, 6.153, 8.165], [1.51, 3.075, 8.178], [-4.585, 3.067, 8.181], [-1.546, 3.072, 8.181], [-3.088, 6.148, 9.219], [-6.143, 3.075, 9.218], [0.003, 6.158, 9.258], [-0.034, 3.078, 9.285], [-3.049, 3.06, 9.303], [-3.085, 7.69, 10.263], [-3.086, 4.624, 10.348], [0.013, 1.518, 10.352], [-0.039, 4.636, 10.369], [0.046, 7.662, 10.431], [1.554, 4.623, 11.37], [-1.591, 7.658, 11.405], [-4.608, 4.645, 11.427], [-1.606, 4.932, 11.468], [-1.442, 1.21, 11.49], [-4.689, 3.012, 12.568], [-4.552, 6.256, 12.617], [-1.071, 1.747, 13.273], [1.914, 5.739, 13.796], [-2.382, 6.215, 13.802], [-0.537, 3.837, 13.857], [-0.221, 6.018, 13.89], [-3.126, 2.032, 13.97], [-4.992, 4.557, 14.066], [-2.725, 4.163, 15.844], [-2.195, 8.425, 15.948], [1.572, 3.584, 16.038], [-0.279, 6.0, 16.144], [-0.906, 1.717, 16.178], [-4.877, 4.46, 18.013], [-0.615, 3.864, 18.042], [-2.44, 6.302, 18.038], [1.867, 5.704, 18.059], [-3.094, 2.023, 18.039], [-2.756, 4.16, 20.192], [1.555, 3.54, 20.177], [-0.29, 6.015, 20.22], [-2.144, 8.473, 20.187], [-0.902, 1.702, 20.185], [-0.595, 3.854, 22.206], [-2.449, 6.316, 22.209], [1.864, 5.701, 22.212], [-3.055, 2.012, 22.212], [-4.909, 4.475, 22.21], [-2.746, 4.173, 24.237], [1.553, 3.54, 24.237], [-0.282, 6.003, 24.233], [-2.134, 8.473, 24.21], [-0.911, 1.707, 24.233], [-0.597, 3.855, 26.386], [-2.44, 6.353, 26.373], [1.91, 5.702, 26.358], [-3.1, 2.008, 26.36], [-4.908, 4.436, 26.373]]}, "structure_relaxed_in_r2scan": {"lattice_angstrom": [[3.079, 6.157, 0.0], [-6.157, 3.079, 0.0], [-2.146, -2.294, 41.087]], "species": ["Au", "Au", "Au", "Au", "Au", "Hf", "Hf", "Hf", "Hf", "Si", "C", "C", "C", "C", "Si", "Si", "Si", "Si", "Si", "C", "C", "C", "C", "C", "Si", "Si", "Si", "Si", "Si", "C", "C", "C", "C", "C", "Si", "Si", "Si", "Si", "Si", "C", "C", "C", "C", "C", "Si", "Si", "Si", "Si", "Si", "C", "C", "C", "C", "C", "Si", "Si", "Si", "Si", "Si", "C", "C", "C", "C", "C", "Si", "Si", "Si", "Si", "Si", "C", "C", "C", "C", "C", "Si", "Si", "Si", "Si", "Si", "C", "C", "C", "C", "C", "Si", "Si", "Si", "Si", "Si", "C", "C", "C", "C", "C", "Si", "Si", "Si", "Si", "Si", "C", "C", "C", "C", "C", "Si", "Si", "Si", "Si", "Si", "C", "C", "C", "Hf", "Hf", "Hf", "C", "Hf", "Hf", "Au", "Au", "Au", "Au", "Au", "Hf", "Hf", "Hf", "Hf", "Hf", "Hf", "Hf", "Hf", "Hf", "Hf", "Au", "Au", "Au", "Au", "Au", "Hf", "Hf", "Hf", "Hf", "Hf", "Hf", "Hf", "Hf", "Hf", "Hf"], "cartesian_positions_angstrom": [[-1.208, 2.22, -12.848], [1.212, 3.939, -12.849], [-5.46, 2.764, -12.829], [-0.703, 6.481, -12.821], [-3.079, 4.617, -12.362], [-3.034, 2.251, -10.685], [-3.122, 6.987, -10.683], [0.743, 1.494, -10.607], [-0.741, 4.668, -10.603], [1.54, 6.159, -10.003], [-1.506, 3.065, -9.283], [1.507, 3.095, -9.283], [-4.532, 3.06, -9.282], [-1.625, 6.178, -9.28], [-6.055, 3.058, -8.198], [-0.102, 6.181, -8.197], [0.0, 3.079, -8.179], [-3.03, 3.098, -8.144], [-3.127, 6.141, -8.143], [0.005, 1.527, -7.081], [-0.005, 4.632, -7.081], [-3.079, 4.619, -7.064], [-3.071, 1.546, -7.071], [-3.086, 7.692, -7.071], [-1.531, 1.526, -5.992], [1.532, 4.632, -5.992], [-4.627, 4.614, -5.983], [-1.53, 4.622, -5.983], [-1.539, 7.697, -5.987], [-4.617, 3.078, -4.896], [1.538, 3.082, -4.904], [1.539, 6.158, -4.892], [-1.538, 3.076, -4.904], [-1.54, 6.159, -4.897], [0.0, 6.157, -3.81], [-3.079, 3.079, -3.81], [-3.079, 6.157, -3.81], [0.0, 0.0, -3.81], [0.0, 3.079, -3.81], [-3.079, 1.539, -2.721], [-3.079, 4.618, -2.721], [-3.079, 7.696, -2.721], [0.0, 1.539, -2.721], [0.0, 4.618, -2.721], [1.539, 4.618, -1.633], [-1.539, 1.539, -1.633], [-1.539, 4.618, -1.633], [-1.539, 7.696, -1.633], [-4.618, 4.618, -1.633], [1.539, 6.157, -0.544], [-1.539, 3.079, -0.544], [-1.539, 6.157, -0.544], [-4.618, 3.079, -0.544], [1.539, 3.079, -0.544], [-3.079, 6.157, 0.544], [0.0, 0.0, 0.544], [0.0, 3.079, 0.544], [0.0, 6.157, 0.544], [-3.079, 3.079, 0.544], [-3.079, 7.696, 1.633], [0.0, 1.539, 1.633], [0.0, 4.618, 1.633], [-3.079, 1.539, 1.633], [-3.079, 4.618, 1.633], [-1.539, 4.618, 2.721], [-1.539, 7.696, 2.721], [-4.618, 4.618, 2.721], [1.539, 4.618, 2.721], [-1.539, 1.539, 2.721], [-1.539, 6.157, 3.81], [-4.618, 3.079, 3.81], [1.539, 3.079, 3.81], [1.539, 6.157, 3.81], [-1.539, 3.079, 3.81], [0.002, 3.075, 4.898], [0.0, 6.155, 4.897], [-3.078, 3.079, 4.897], [-3.077, 6.157, 4.9], [-0.0, -0.002, 4.9], [-3.075, 1.539, 5.983], [0.001, 4.613, 5.986], [-3.076, 4.618, 5.991], [0.004, 1.535, 5.992], [-3.076, 7.695, 5.993], [-1.54, 1.539, 7.074], [-1.529, 7.694, 7.075], [1.536, 4.614, 7.077], [-1.535, 4.611, 7.077], [-4.612, 4.612, 7.084], [1.545, 6.161, 8.157], [-1.53, 6.153, 8.158], [1.518, 3.074, 8.173], [-4.584, 3.068, 8.179], [-1.544, 3.072, 8.175], [-3.083, 6.152, 9.22], [-6.136, 3.071, 9.224], [0.008, 6.158, 9.248], [-0.031, 3.077, 9.276], [-3.047, 3.064, 9.306], [-3.078, 7.686, 10.264], [-3.074, 4.634, 10.355], [0.019, 1.518, 10.344], [-0.035, 4.635, 10.348], [0.047, 7.662, 10.419], [1.55, 4.614, 11.366], [-1.584, 7.66, 11.418], [-4.603, 4.653, 11.429], [-1.583, 4.892, 11.479], [-1.438, 1.228, 11.481], [-4.659, 3.018, 12.548], [-4.581, 6.273, 12.634], [-1.079, 1.729, 13.247], [1.882, 5.707, 13.799], [-2.407, 6.227, 13.836], [-0.519, 3.845, 13.828], [-0.25, 6.029, 13.949], [-3.118, 2.037, 13.991], [-5.054, 4.511, 14.058], [-2.744, 4.144, 15.805], [-2.246, 8.457, 15.963], [1.576, 3.569, 16.067], [-0.32, 6.023, 16.176], [-0.89, 1.779, 16.205], [-4.881, 4.468, 18.007], [-0.636, 3.88, 18.036], [-2.462, 6.331, 18.036], [1.859, 5.718, 18.005], [-3.102, 2.051, 18.022], [-2.767, 4.179, 20.205], [1.538, 3.568, 20.178], [-0.299, 6.032, 20.233], [-2.155, 8.486, 20.193], [-0.914, 1.709, 20.164], [-0.607, 3.865, 22.18], [-2.463, 6.324, 22.209], [1.855, 5.722, 22.211], [-3.061, 2.014, 22.208], [-4.924, 4.497, 22.195], [-2.748, 4.18, 24.217], [1.533, 3.554, 24.217], [-0.294, 6.004, 24.233], [-2.146, 8.488, 24.182], [-0.924, 1.728, 24.222], [-0.61, 3.865, 26.424], [-2.459, 6.356, 26.362], [1.897, 5.712, 26.376], [-3.108, 2.021, 26.381], [-4.913, 4.456, 26.358]]}}], "notes_on_the_results": {"notes": ["at electron barriers under 0.02 eV the Fermi level is inside r²SCAN's own conduction band, whose electrons may hold the barrier up", "the search could add or remove atoms at the chemical potentials given, as if from a reservoir, and the interface energy includes what that gained; had the two crystals been their only source, with pure elements left over, the same cells would give 1.62 J/m², or less if those elements reacted in turn"]}, "run_times": ["structure search with the learned potential PET-MAD, 4 runs (112 to 161 atoms): 451 to 780 s each on 16 vCPUs (AMD EPYC, Intel Xeon).", "r²SCAN relaxation in our DFT code, 3 runs (112 to 148 atoms): 117 to 389 s each on 16 vCPUs (AMD EPYC, Intel Xeon).", "r²SCAN single point in our DFT code (112 atoms): 335 s on 16 vCPUs (AMD EPYC).", "r²SCAN single point in our DFT code, 2 runs (131 to 148 atoms): 113 to 164 s each on 16 vCPUs (AMD EPYC)."]}